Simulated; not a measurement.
{"property": "migration barrier of a dopant or an impurity", "host": "Cu", "host_structure": "fcc", "guest": "In", "defect": "In on a site of Cu, paired with a vacancy of Cu", "definition": "The highest point of the lowest path that was found on which the guest can travel without end in at least one direction, counted from the defect's lowest form (a form is a relaxed local minimum). As for diffusion in equilibrium, the path needn't pass through that form, though a guest that starts there has to get out of it first. Only paths on which the vacancy stays within 3.6 Å of the guest's site count, so the path has any way that the vacancy needs round the guest as well as their exchange. It leaves out the energy to form the vacancy.", "method": "Plane-wave PAW DFT in our DFT code, on the host's r²SCAN lattice, with the supercell fixed and all atoms free. Forms were relaxed from many starts and joined by climbing-image elastic bands, in r²SCAN at 420 eV, in 108 sites with 2×2×2 k-points. In all it took 7 relaxations and 8 bands in r²SCAN. r²SCAN's barrier is from single points on the deciding structures, at 520 eV with 4×4×4 k-points. It has no spin polarisation. There is no zero-point, thermal, spin–orbit or added dispersion term.", "known_errors": "r²SCAN missed 10 measured activation energies of solutes in Cu and Al by 0.23 eV on average (at worst 0.56 too low). No other host was checked. The search can miss a lower form or path. A second one, with other random starts and twice the effort, moved 3 of 97 barriers by over 0.1 eV. VASP, on the same structures, came within 0.02 eV of 18 r²SCAN barriers of closed-shell defects in hosts with a gap, on average, and 0.11 at worst.", "migration_barrier_eV": {"r2SCAN": 0.85}, "r2SCAN_barrier_is_for_travel": "in all three dimensions", "highest_hop_in_which_the_guest_moves": {"top_over_the_lowest_form_eV": {"r2SCAN": 0.43}, "top_over_its_own_lower_end_in_r2SCAN_as_relaxed_eV": 0.47}, "diffusion_by_thermal_vacancies": {"about": "The activation energy is the formation energy, less the binding (positive if they attract), plus the migration barrier, all in r²SCAN.", "r2SCAN_vacancy_formation_eV": 1.18, "r2SCAN_binding_of_the_lowest_pair_eV": 0.34, "r2SCAN_activation_energy_eV": 1.69}, "directions": {"about": "These are r²SCAN's as relaxed, and those by extent count from form A. Directions and planes are in the conventional cell, and stand for their equivalents, which together may span more dimensions than one path does. All but the lowest had a lighter search, and so are upper bounds.", "r2SCAN_barriers_by_extent_of_travel_eV": {"in all three dimensions": 0.86}}, "path": {"about": "Structures and energies here are r²SCAN's as relaxed, before the final single points, and energies count from form A. A letter stands for all of a form's copies by symmetry, and a hop may be taken either way. Up to five of the lowest forms are listed, with those on the path. Other atoms than those named may lie well off their sites.", "forms": {"A": {"r2SCAN_energy_eV": 0.0, "is": "In on a site of Cu, with a site of Cu empty 2.5 Å from its own. Nearest to the guest are 11 Cu at 2.56 to 2.76 Å."}, "B": {"r2SCAN_energy_eV": 0.27, "is": "In on a site of Cu, with a site of Cu empty 3.6 Å from its own. Nearest to the guest are 12 Cu at 2.61 to 2.62 Å."}}, "hops": [{"hop": 1, "between": ["A", "B"], "largest_moves": "Cu by 2.5 Å", "r2SCAN_energies_along_it_eV": [0.0, 0.25, 0.65, 0.86, 0.75, 0.44, 0.27], "is_the_highest": true}, {"hop": 2, "between": ["A", "A"], "largest_moves": "In by 2.1 Å", "r2SCAN_energies_along_it_eV": [0.0, 0.23, 0.47, 0.36, 0.15, 0.0]}], "a_sequence_of_hops_that_repeats": [1, 1, 2], "at_the_highest_saddle": "Nearest to the guest are 12 Cu at 2.57 to 2.71 Å."}, "r2SCAN_as_relaxed_by_sites_in_the_supercell_eV": {"108": 0.86}, "structures": {"about": "The cells are the host's r²SCAN ones. The atoms are those within 4.5 Å of the guest, in Å from it, as r²SCAN relaxed them. The saddle needn't lie beside the lowest form.", "space_group": "Fm-3m (225)", "conventional_cell_ang": [[3.577, 0.0, 0.0], [0.0, 3.577, 0.0], [0.0, 0.0, 3.577]], "supercell_ang": [[0.0, 0.0, 10.73], [10.73, 0.0, 0.0], [0.0, 10.73, 0.0]], "lowest_form": ["In 0.00 0.00 0.00", "Cu 1.71 -0.15 1.90", "Cu -0.15 1.71 -1.90", "Cu -0.16 1.71 1.90", "Cu 1.71 -0.15 -1.90", "Cu 1.70 -1.98 0.00", "Cu -1.98 1.70 0.00", "Cu -0.14 -1.97 -1.83", "Cu -0.14 -1.97 1.83", "Cu -1.97 -0.14 1.83", "Cu -1.97 -0.14 -1.83", "Cu -1.95 -1.95 0.00", "Cu 3.39 -0.12 0.00", "Cu -0.12 3.39 0.00", "Cu -0.15 -0.15 -3.59", "Cu -0.15 -0.15 3.60", "Cu -0.14 -3.73 0.00", "Cu -3.73 -0.14 0.00", "Cu 3.41 1.65 -1.78", "Cu 1.64 3.42 -1.78", "Cu 3.42 1.65 1.78", "Cu 1.64 3.42 1.78", "Cu 1.66 1.66 -3.60", "Cu 1.66 1.66 3.60", "Cu 3.44 -1.94 -1.80", "Cu 3.44 -1.94 1.80", "Cu -1.95 3.44 -1.80", "Cu -1.95 3.44 1.80", "Cu 1.65 -1.96 -3.60", "Cu 1.65 -1.96 3.61", "Cu -1.96 1.65 -3.60", "Cu -1.96 1.65 3.61", "Cu 1.65 -3.74 1.79", "Cu 1.65 -3.74 -1.79", "Cu -3.74 1.65 -1.79", "Cu -3.74 1.65 1.79"], "highest_saddle": ["In 0.00 0.00 0.00", "Cu -0.12 1.74 1.89", "Cu -0.12 1.74 -1.89", "Cu 1.79 -1.86 0.00", "Cu -1.95 1.72 0.00", "Cu 1.72 -0.14 -1.98", "Cu 1.72 -0.14 1.98", "Cu -1.94 -0.10 1.82", "Cu -1.94 -0.10 -1.82", "Cu -0.10 -1.93 1.83", "Cu -0.10 -1.93 -1.83", "Cu 2.55 0.92 0.00", "Cu -1.92 -1.91 0.00", "Cu -0.09 3.42 0.00", "Cu -0.14 -0.12 3.62", "Cu -0.14 -0.12 -3.62", "Cu -0.09 -3.68 0.00", "Cu -3.72 -0.10 0.00", "Cu 1.69 3.42 1.78", "Cu 1.69 3.42 -1.78", "Cu 3.47 -1.89 1.80", "Cu 3.47 -1.89 -1.80", "Cu -1.91 3.47 1.79", "Cu -1.91 3.47 -1.79", "Cu 1.67 1.70 3.64", "Cu 1.67 1.70 -3.64", "Cu 3.51 1.71 1.96", "Cu 3.51 1.71 -1.96", "Cu -1.93 1.69 3.59", "Cu -1.93 1.69 -3.59", "Cu 1.69 -3.68 -1.78", "Cu 1.69 -3.68 1.78", "Cu 1.68 -1.94 -3.62", "Cu 1.68 -1.94 3.62", "Cu -3.73 1.68 1.78", "Cu -3.73 1.68 -1.78", "Cu -1.92 -1.91 3.57", "Cu -1.92 -1.91 -3.57"]}, "warnings_in_any_run_including_those_set_aside": {"cutoff_below_recommended": "The cutoff of 420 eV is below the recommended 500 eV."}, "run_times": ["a stretch of the search, which is many r²SCAN relaxations and elastic bands, in our DFT code (107 atoms): 5,292 s on 16 vCPUs (AMD EPYC).", "r²SCAN single point, at the higher cutoff and on the finer mesh, in our DFT code, 4 runs (107 atoms): 301 to 313 s each on 16 vCPUs (AMD EPYC).", "r²SCAN relaxation and single point of a cell without the pair, in our DFT code, 3 runs (107 to 108 atoms): 389 to 448 s each on 16 vCPUs (AMD EPYC)."]}